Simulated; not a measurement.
{"formula": "K3EuV2O8", "space_group": "P2_1/m", "property": "magnetic ground state among collinear orders", "method": {"name": "r²SCAN", "program": "dft", "known_error": "On compounds whose moments are Eu's in our tests, it told rightly whether a magnet has a net moment or is an antiferromagnet in 40 of 65, gave a net moment to 25 of the 51 antiferromagnets, and gave moments to all 6 that have no magnetic order. Its competing phases and elements may have used one too. Put on one zero, their energies agreed within 0.13 meV per atom in nine of ten, but about one magnetic run in fifty ended in another state."}, "notes": ["The moments are spins alone, and a site's is that within a sphere whose radius is about 0.4 of its atom's shortest bond.", "r²SCAN puts Eu's filled 4f levels too high, which narrows the gap of a compound of divalent Eu or closes it, and its volume can be 5% too small. It also binds trivalent Eu too weakly, by about 0.6 eV for each Eu atom beyond its usual error, in our test against measurement.", "Beside the open 4f shell of trivalent Ce, Eu or Yb, the gap in r²SCAN usually opens at the 4f levels, and was 4 to 8 times too narrow in our tests on five oxides."], "caution": "Some of these results are doubtful; see the notes after them.", "structure": {"cell": {"a": 7.498, "b": 5.94, "c": 9.831, "beta": 90.68}, "sites": [["K", "2e", 0.0027, 0.25, 0.192], ["K", "2e", 0.313, 0.25, 0.9198], ["K", "2e", 0.8638, 0.25, 0.5825], ["Eu", "2e", 0.5082, 0.25, 0.2874], ["V", "2e", 0.312, 0.25, 0.5753], ["V", "2e", 0.7405, 0.25, 0.9097], ["O", "2e", 0.2031, 0.25, 0.4222], ["O", "2e", 0.5296, 0.25, 0.5327], ["O", "2e", 0.6669, 0.25, 0.0747], ["O", "2e", 0.9635, 0.25, 0.9071], ["O", "4f", 0.2607, 0.0138, 0.6684], ["O", "4f", 0.3375, 0.5128, 0.1725]], "relaxed_in": "r²SCAN", "starting_structure": "a calculated one from the Materials Project"}, "values": {"magnetic_order": "ferromagnetic", "kind_of_order_is_decided_in_this_method": false, "net_moment_μB_per_formula_unit": 6.0, "magnetisation_T": 0.32, "site_moments_μB": {"Eu": 5.95}, "list_of_orders": [{"order": "spins opposed in none of the Eu–Eu pairs at 5.13 Å, all at 6.38 Å and none at 7.50 Å", "energy_meV_per_magnetic_atom": 0.0}, {"order": "parallel spins", "energy_meV_per_magnetic_atom": 0}, {"order": "spins opposed in none of the Eu–Eu pairs at 5.13 Å, all at 6.38 Å and all at 7.50 Å", "energy_meV_per_magnetic_atom": 0.0}, {"order": "spins opposed in none of the Eu–Eu pairs at 5.13 Å, none at 6.38 Å and all at 7.50 Å", "energy_meV_per_magnetic_atom": 0.0}, {"order": "spins opposed in all of the Eu–Eu pairs at 5.13 Å, all at 6.38 Å and none at 7.50 Å", "energy_meV_per_magnetic_atom": 0.1}]}, "ground_state": {"method": "r²SCAN", "program": "dft", "energy_above_hull_meV_per_atom": 0}, "notes_on_the_results": {"notes": ["By their coarse meshes of k-points, the list's energies can be several meV off.", "The lowest orders that were compared lie within 1 meV per magnetic atom of each other, so in this method the crystal would order only below about 10 K, if at all, unless other pairs of spins couple more strongly.", "Learned potentials relaxed some other structures of this formula and put them higher, and DFT didn't calculate them, so one may still be lower.", "Its Eu has a moment of about 6 μB, which marks it as trivalent, or nearly so. The real trivalent ion has no moment in its ground state, since its orbital moment, which is left out here, cancels its spin. r²SCAN also puts its one empty majority-spin 4f level at or just above the Fermi level, which closes any real gap or makes it far too narrow.", "The magnetic order is undecided, since the lowest states are too close to rank with confidence. One of them has opposed spins and no net moment, and the values are for another.", "This is the lowest state found from ten collinear starts. The list's distances and energies, per Eu, are from rougher runs with fewer k-points, on the structure relaxed from parallel spins. The gap depends on the order: in r²SCAN and on the same k-points, another state, with opposed spins and no net moment, has a gap that is 0.09 eV wider. The list leaves out further states, from +0.1 up."]}}